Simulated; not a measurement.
{"formula": "BaSn3S4", "space_group": "Pm", "property": "effective masses", "method": {"name": "r²SCAN+rVV10 without spin–orbit coupling or phonons, as the bare bands' conductivity masses, averaged over each edge's carriers at 300 K", "program": "The DFT code and BoltzTraP2 26.3.1", "known_error": "In our tests against HSE06 with spin–orbit coupling, r²SCAN's mean masses were 8% off for the electrons of 12 semiconductors and 13% off for the holes of nine, which were mostly too light."}, "notes": ["A carrier's mass is the harmonic mean over directions.", "The distance to the next band is the least at one k-point, among the states within 0.1 eV of the edge.", "Spin–orbit coupling on its heavy atoms can change the masses markedly.", "Coordinates of k are in the reciprocal axes of the conventional cell."], "caution": "The crystal's structure or ground state is in some doubt; see the notes after the results.", "values": {"electron_mass_mₑ": 0.37, "electron_masses_by_direction_mₑ": {"along b": 0.2, "at 12° from the normal to the bc plane": 0.35, "at 12° from c": 2.4}, "electron_density_of_states_mass_mₑ": 0.76, "effective_density_of_conduction_states_at_300_K_per_cm3": 1.7e+19, "conduction_bottom_at": "near k = (0.47, 0, −0.26)", "distance_to_the_next_conduction_band_eV": 0.25, "hole_mass_mₑ": 0.44, "hole_masses_by_direction_mₑ": {"at 10° from the normal to the ab plane": 2.8, "across that direction": 0.31}, "hole_density_of_states_mass_mₑ": 0.71, "effective_density_of_valence_states_at_300_K_per_cm3": 1.5e+19, "valence_top_at": "zone-boundary point k = (0.5, 0, 0)", "distance_to_the_next_valence_band_eV": 0.44}, "structure": {"cell": {"a": 4.485, "b": 4.088, "c": 11.506, "beta": 91.36}, "sites": [["Ba", "1a", 0, 0, 0], ["Sn", "1a", 0.2114, 0, 0.5109], ["Sn", "1b", 0.5421, 0.5, 0.7192], ["Sn", "1b", 0.7378, 0.5, 0.2432], ["S", "1a", 0.3734, 0, 0.2508], ["S", "1a", 0.92, 0, 0.7242], ["S", "1b", 0.4952, 0.5, 0.9392], ["S", "1b", 0.8496, 0.5, 0.4585]], "relaxed_in": "r²SCAN+rVV10", "starting_structure": "a calculated one from the Materials Project"}, "ground_state": {"method": "r²SCAN+rVV10", "program": "dft", "energy_above_hull_meV_per_atom": 43, "magnetic_order": "none"}, "notes_on_the_results": {"notes": ["The remaining notes are on the crystal's structure and ground state.", "At its size, the gap in r²SCAN+rVV10 is typically 20 to 40% too narrow, by our tests, and can be under half the real one."]}, "run_times": {"this_property": ["r²SCAN+rVV10 single point with band energies, 3 runs (8 atoms, 50 k-points): from 8 s (bands at 5 k-points) to 16 s (bands at 75 k-points) on 4 vCPUs (AMD EPYC), summing to 33 s.", "r²SCAN+rVV10 single point with band energies, 4 runs (8 atoms, 50 k-points): from 10 s (bands at 228 k-points) to 15 s (bands at 320 k-points) on 16 vCPUs (AMD EPYC), summing to 48 s.", "BoltzTraP2, band interpolation and Boltzmann transport (8 atoms, 3 bands, 530 irreducible k-points): 27 s on 4 vCPUs (AMD EPYC).", "Together these used 17 vCPU-minutes."]}}